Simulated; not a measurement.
{"material": "amorphous AlSmO₃ on Si", "family": "amorphous insulators on silicon, germanium and other cubic channels", "design": {"channel": "Si", "host": "Al", "guest": "Sm", "share": 0.5, "nitrogen": 0}, "what": "one cell of amorphous AlSmO₃", "formula": "Al21Sm21O63", "method": "Quenched from the melt with the learned potential PET-MAD, which also gave the vibrations, and relaxed with its cell in r²SCAN (our DFT code). The gap with vibrations is from one snapshot, so its difference from the gap at rest is noisy. A gap is at Γ. It passes over one filled level for every 20 anions, and up to as many empty ones that are spread over fewer than ten atoms. The optical permittivity is from r²SCAN in VASP.", "check_against_measurements": {"summary": "This method failed its check, against internal photoemission from one group on 12 channels and photoemission from seven groups on silicon. Between channels, a change in the insulator's conduction edge over the channel's valence edge was 0.68 eV off (root mean square), where 0.5 was allowed and predicting no change gives 0.70. A change of insulator was 0.69 eV off for electrons, against 0.64, and 0.87 for holes, against 0.92. Without silica, both were about twice as far off as predicting no change. Against internal photoemission, the conduction edges of insulators other than silica lay 0.5 eV too low on silicon, on average, and 0.5 eV too high on germanium. Barriers for holes were 0.7 eV too high on average, and Al₂O₃'s and HfO₂'s on silicon 0.9 to 2.3 eV too high. Nine of the alloy channels weren't compared, SiGe among them. The channel's gap, which the barrier for electrons subtracts, is unchecked, as are the density, the permittivity and the bonds.", "properties": {}}, "known_limit": "Where our DFT code holds a lanthanide's 4f shell in the core, it uses pslibrary's PAW files with an added f projector. That projector was set by agreement with VASP, so a repeat in VASP isn't wholly independent.", "caveats": ["The learned potential treated Sm as Y. DFT has Sm with its 4f shell in the core, so the edges leave out any 4f levels.", "By our own rule, a cell is partly crystallised if its cations' strongest Bragg peak is over half a perfect crystal's. Glassy ones have 0.15 to 0.4 of it, and some lie between.", "The hybrid's gaps of these glasses can miss those of real films by about 2 eV either way. Silica's is 9.9 eV against a measured 8.9 (Afanas'ev and Stesmans, 2000)."], "quench_ps": 13.8, "partly_crystallised": false, "density_g_cm3": 5.459, "optical_permittivity_zz": 3.401, "gap_ev": {"r2scan": 4.557, "hse06": 5.577, "dielectric_dependent_pbe0": 6.73, "dielectric_dependent_pbe0_with_vibrations": 6.413}, "cations": {"Al": {"anions_around": 4.238, "median_bond_angstrom": 1.777}, "Sm": {"anions_around": 6.857, "median_bond_angstrom": 2.407}}, "largest_force_left_ev_angstrom": 0.027, "structure_from_learned_potential": {"lattice_angstrom": [[11.107, 0.0, 0.0], [0.0, 11.107, 0.0], [0.0, 0.0, 11.107]], "sites_fractional": [["O", 0.3159, 0.9026, 0.3832], ["Al", 0.7155, 0.0066, 0.0146], ["Al", 0.207, 0.7791, 0.0778], ["Sm", 0.6619, 0.9641, 0.5051], ["Al", 0.3339, 0.8748, 0.5353], ["O", 0.8545, 0.1992, 0.7399], ["O", 0.9906, 0.1594, 0.0414], ["Al", 0.3417, 0.4292, 0.3078], ["O", 0.8183, 0.8439, 0.4698], ["O", 0.3708, 0.3356, 0.1812], ["Al", 0.9061, 0.9635, 0.3794], ["O", 0.233, 0.8312, 0.929], ["O", 0.3897, 0.5695, 0.7777], ["Al", 0.4148, 0.5579, 0.9432], ["O", 0.2078, 0.3388, 0.376], ["O", 0.608, 0.1138, 0.3786], ["O", 0.444, 0.9768, 0.5786], ["O", 0.1054, 0.469, 0.1353], ["O", 0.8386, 0.0812, 0.4675], ["Al", 0.7256, 0.4153, 0.8823], ["O", 0.2649, 0.5541, 0.3831], ["O", 0.736, 0.6819, 0.1315], ["Al", 0.2586, 0.2335, 0.4846], ["O", 0.9559, 0.586, 0.2958], ["O", 0.7282, 0.1539, 0.0762], ["O", 0.0711, 0.7011, 0.7606], ["O", 0.1129, 0.0167, 0.8558], ["Sm", 0.0664, 0.266, 0.2383], ["O", 0.841, 0.9112, 0.2411], ["O", 0.374, 0.1547, 0.4155], ["O", 0.6402, 0.3616, 0.2478], ["Sm", 0.5218, 0.2285, 0.5246], ["Sm", 0.7669, 0.2305, 0.3371], ["Sm", 0.4551, 0.0239, 0.2902], ["O", 0.8739, 0.3522, 0.9263], ["O", 0.3367, 0.8612, 0.1467], ["O", 0.334, 0.2839, 0.6262], ["O", 0.7284, 0.5196, 0.7684], ["Sm", 0.0768, 0.4948, 0.4454], ["O", 0.2106, 0.8872, 0.6376], ["Al", 0.5754, 0.4723, 0.343], ["Sm", 0.7635, 0.4975, 0.5717], ["O", 0.1849, 0.5093, 0.6261], ["O", 0.4459, 0.1144, 0.0974], ["O", 0.4051, 0.0618, 0.8128], ["O", 0.7316, 0.7644, 0.8778], ["Sm", 0.7911, 0.4997, 0.187], ["Al", 0.3139, 0.204, 0.115], ["O", 0.0441, 0.9032, 0.4279], ["Sm", 0.9559, 0.2056, 0.5647], ["Sm", 0.2742, 0.3604, 0.8094], ["Al", 0.5105, 0.9734, 0.7233], ["O", 0.1781, 0.7223, 0.2301], ["O", 0.533, 0.6571, 0.9617], ["Sm", 0.5516, 0.3064, 0.0652], ["Sm", 0.3805, 0.5302, 0.5666], ["O", 0.6442, 0.8692, 0.6798], ["Al", 0.9555, 0.3143, 0.7971], ["O", 0.2787, 0.6114, 0.0052], ["O", 0.8782, 0.3188, 0.1827], ["Sm", 0.2331, 0.0686, 0.7108], ["Sm", 0.5849, 0.6754, 0.7545], ["O", 0.9597, 0.6079, 0.5705], ["O", 0.6915, 0.0244, 0.8567], ["O", 0.578, 0.5712, 0.5857], ["Sm", 0.1605, 0.9528, 0.2792], ["Al", 0.6543, 0.7442, 0.0147], ["O", 0.6429, 0.2812, 0.8592], ["O", 0.2159, 0.1298, 0.211], ["Al", 0.8566, 0.2455, 0.0463], ["O", 0.6138, 0.107, 0.6576], ["O", 0.9816, 0.0785, 0.2688], ["Al", 0.9423, 0.9868, 0.1358], ["Al", 0.0646, 0.6185, 0.1923], ["Sm", 0.2721, 0.7357, 0.7635], ["Al", 0.1353, 0.5404, 0.9949], ["Al", 0.7034, 0.1644, 0.7749], ["Al", 0.1048, 0.1508, 0.9328], ["O", 0.4506, 0.8349, 0.7982], ["O", 0.1079, 0.4754, 0.8552], ["O", 0.0568, 0.6763, 0.0376], ["Sm", 0.729, 0.7583, 0.31], ["Al", 0.7576, 0.8908, 0.7895], ["O", 0.6047, 0.8974, 0.0509], ["O", 0.7058, 0.3229, 0.5028], ["Sm", 0.9904, 0.804, 0.5893], ["O", 0.1414, 0.1479, 0.5464], ["O", 0.4576, 0.3996, 0.4279], ["O", 0.4649, 0.5538, 0.262], ["O", 0.0784, 0.906, 0.1035], ["Al", 0.05, 0.546, 0.7064], ["O", 0.0961, 0.2397, 0.7959], ["O", 0.9566, 0.4076, 0.671], ["O", 0.3634, 0.7218, 0.5455], ["O", 0.5648, 0.8558, 0.3524], ["Sm", 0.0174, 0.849, 0.9044], ["O", 0.2372, 0.2247, 0.9772], ["O", 0.8626, 0.949, 0.0037], ["Sm", 0.3656, 0.7172, 0.3109], ["Sm", 0.4116, 0.937, 0.9742], ["O", 0.9613, 0.3237, 0.4092], ["O", 0.9038, 0.8956, 0.7385], ["O", 0.6842, 0.4471, 0.0287], ["O", 0.7074, 0.5596, 0.3673], ["O", 0.4182, 0.401, 0.9434]]}, "structure_after_r2scan": {"lattice_angstrom": [[11.217, -0.307, -0.13], [-0.307, 11.283, 0.032], [-0.13, 0.032, 11.383]], "sites_fractional": [["O", 0.2948, 0.8976, 0.3911], ["Al", 0.7293, 0.0091, 0.0198], ["Al", 0.2128, 0.823, 0.1095], ["Sm", 0.6511, 0.9607, 0.5077], ["Al", 0.3269, 0.8685, 0.5398], ["O", 0.8508, 0.2069, 0.7382], ["O", 0.9982, 0.1854, 0.0311], ["Al", 0.3474, 0.4289, 0.3069], ["O", 0.8052, 0.838, 0.4794], ["O", 0.3661, 0.3416, 0.1796], ["Al", 0.892, 0.9562, 0.3923], ["O", 0.2337, 0.8178, 0.9551], ["O", 0.4153, 0.5681, 0.767], ["Al", 0.4194, 0.5531, 0.9293], ["O", 0.2116, 0.3367, 0.3768], ["O", 0.5979, 0.1157, 0.3804], ["O", 0.4433, 0.9705, 0.5783], ["O", 0.1173, 0.4578, 0.1108], ["O", 0.8268, 0.0767, 0.4636], ["Al", 0.7292, 0.4145, 0.8747], ["O", 0.2725, 0.5472, 0.3826], ["O", 0.7241, 0.6887, 0.1347], ["Al", 0.2616, 0.2472, 0.4923], ["O", 0.9853, 0.565, 0.2841], ["O", 0.7322, 0.1553, 0.0745], ["O", 0.0631, 0.6913, 0.7705], ["O", 0.1218, 0.0128, 0.8747], ["Sm", 0.0686, 0.2817, 0.2185], ["O", 0.8428, 0.8905, 0.2584], ["O", 0.3513, 0.1466, 0.4234], ["O", 0.6426, 0.3647, 0.2367], ["Sm", 0.5245, 0.224, 0.5273], ["Sm", 0.7696, 0.2295, 0.3265], ["Sm", 0.4416, 0.0259, 0.2839], ["O", 0.868, 0.3494, 0.9176], ["O", 0.3541, 0.8794, 0.1594], ["O", 0.3364, 0.3025, 0.6224], ["O", 0.7325, 0.5182, 0.7625], ["Sm", 0.0787, 0.4911, 0.4451], ["O", 0.2078, 0.8817, 0.6415], ["Al", 0.5823, 0.4654, 0.3343], ["Sm", 0.7693, 0.4977, 0.5659], ["O", 0.1901, 0.5221, 0.6451], ["O", 0.4378, 0.1232, 0.0944], ["O", 0.4099, 0.0598, 0.807], ["O", 0.7337, 0.7737, 0.8881], ["Sm", 0.8, 0.5099, 0.1739], ["Al", 0.3105, 0.2117, 0.1064], ["O", 0.0287, 0.9226, 0.4539], ["Sm", 0.951, 0.2046, 0.5671], ["Sm", 0.2662, 0.3755, 0.8085], ["Al", 0.5074, 0.9714, 0.7222], ["O", 0.2051, 0.6945, 0.1958], ["O", 0.522, 0.6666, 0.9667], ["Sm", 0.5559, 0.3059, 0.0544], ["Sm", 0.3913, 0.528, 0.5629], ["O", 0.6447, 0.8766, 0.6909], ["Al", 0.9612, 0.3241, 0.7956], ["O", 0.2606, 0.5654, 0.9269], ["O", 0.8772, 0.3246, 0.1711], ["Sm", 0.2304, 0.066, 0.7197], ["Sm", 0.5949, 0.6763, 0.7516], ["O", 0.9642, 0.6063, 0.5684], ["O", 0.7112, 0.0299, 0.8649], ["O", 0.5897, 0.5861, 0.5736], ["Sm", 0.1627, 0.0351, 0.3625], ["Al", 0.6502, 0.751, 0.0174], ["O", 0.6422, 0.2795, 0.8544], ["O", 0.2092, 0.1379, 0.1972], ["Al", 0.8602, 0.2489, 0.0386], ["O", 0.6131, 0.1038, 0.6663], ["O", 0.9728, 0.0784, 0.272], ["Al", 0.948, 0.9624, 0.1636], ["Al", 0.082, 0.5986, 0.1726], ["Sm", 0.2718, 0.7195, 0.7716], ["Al", 0.1123, 0.5318, 0.971], ["Al", 0.7055, 0.165, 0.7803], ["Al", 0.1035, 0.1541, 0.9291], ["O", 0.4481, 0.8368, 0.7981], ["O", 0.0653, 0.4553, 0.8428], ["O", 0.0265, 0.645, 0.0301], ["Sm", 0.7045, 0.7483, 0.3179], ["Al", 0.7601, 0.8986, 0.7978], ["O", 0.6117, 0.9024, 0.0507], ["O", 0.707, 0.3201, 0.4954], ["Sm", 0.9859, 0.804, 0.6038], ["O", 0.1431, 0.1497, 0.5403], ["O", 0.4645, 0.3929, 0.4195], ["O", 0.4768, 0.5593, 0.272], ["O", 0.0803, 0.8951, 0.1301], ["Al", 0.0441, 0.5438, 0.7017], ["O", 0.0896, 0.2311, 0.7876], ["O", 0.9586, 0.4011, 0.655], ["O", 0.3609, 0.7215, 0.5473], ["O", 0.5474, 0.8567, 0.353], ["Sm", 0.0145, 0.8352, 0.923], ["O", 0.2404, 0.2303, 0.9666], ["O", 0.8722, 0.953, 0.0274], ["Sm", 0.3695, 0.7211, 0.3158], ["Sm", 0.4184, 0.9392, 0.974], ["O", 0.9623, 0.3176, 0.403], ["O", 0.9054, 0.8949, 0.7531], ["O", 0.6904, 0.4568, 0.0137], ["O", 0.7194, 0.5501, 0.3622], ["O", 0.4287, 0.4016, 0.9367]]}, "run_times": ["r²SCAN and HSE06 on the channel's crystal in our DFT code (8 atoms): 26 s on 16 vCPUs (Intel Xeon).", "melt, quench and vibrations of the glass with PET-MAD, 6 runs (105 atoms): 2,243 to 2,611 s each on 4 vCPUs (AMD EPYC).", "r²SCAN relaxation of the glass in our DFT code, 6 runs (105 atoms): 200 to 678 s each on 16 vCPUs (AMD EPYC, Intel Xeon).", "levels of the glass in our DFT code, once with HSE06 and twice with dielectric-dependent PBE0, 6 runs (105 atoms): 163 to 250 s each on 16 vCPUs (AMD EPYC).", "melt and quench of the insulator on the channel with PET-MAD, 10 runs (224 atoms): 530 to 1,203 s each on 16 vCPUs (AMD EPYC, Intel Xeon).", "r²SCAN relaxation of the stack in our DFT code, 10 runs (224 atoms): 123 to 314 s each on 16 vCPUs (AMD EPYC, Intel Xeon)."]}